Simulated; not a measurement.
{"formula": "C20H40N4P2", "space_group": "P-1", "property": "refractive index and optical absorption", "method": {"name": "r²SCAN+rVV10 by independent particles, moved to HSE06's gap, without excitons, local fields, phonons or spin–orbit coupling", "program": "dft", "known_error": "In our tests on three crystals of molecules or rare-gas atoms the refractive index was 6 to 9% too high, partly because their relaxed cells are denser than the measured ones."}, "notes": ["Local fields, which are strong in a molecule or a molecular ion, would lower the index most along its bonds, and can halve the birefringence.", "The onsets rest on HSE06's gap, which is too narrow in such crystals, and leave out excitons, which lower a real edge and so take back much of that error, or reverse it. In our two tests, that gap lay 0.3 and 0.4 eV above the measured edge of absorption.", "Coordinates of k are in the reciprocal axes of the conventional cell.", "The remaining notes are on the crystal's structure and ground state.", "In a crystal of molecules, the gap in r²SCAN+rVV10 was typically 35 to 45% narrower than by G₀W₀ in our tests."], "values": {"refractive_index_at_long_wavelengths": 1.69, "electronic_permittivity": 2.86, "refractive_index_at_589_nm": 1.73, "refractive_index_at_589_nm_by_polarisation": {"at 21° from a": 1.67, "at 19° from b": 1.73, "at 34° from c": 1.77}, "birefringence_at_long_wavelengths": 0.083, "birefringence_at_589_nm": 0.101, "abbe_number": 25, "onset_of_direct_absorption_at_1_per_μm_eV": 3.79, "onset_above_band_gap_eV": 0.01, "onset_of_direct_absorption_at_10_per_μm_eV": 3.84, "direct_absorption_at_589_nm_per_μm": 0, "efficiency_of_an_ideal_solar_cell_0.5_μm_thick_by_direct_absorption_percent": 0.3}, "structure": {"cell": {"a": 6.145, "b": 9.635, "c": 10.141, "alpha": 74.23, "beta": 73.42, "gamma": 87.35}, "sites": [["C", "2i", -0.0091, 0.0716, 0.2616], ["C", "2i", 0.0907, 0.336, 0.1517], ["C", "2i", 0.1729, 0.1899, 0.2223], ["C", "2i", 0.2, 0.6145, 0.3633], ["C", "2i", 0.2302, 0.1981, 0.3571], ["C", "2i", 0.3069, 0.7309, 0.0576], ["C", "2i", 0.3901, 0.419, 0.751], ["C", "2i", 0.4209, 0.7619, 0.9181], ["C", "2i", 0.4289, 0.6919, 0.2782], ["C", "2i", 0.5047, 0.2164, 0.6373], ["H", "2i", 0.0546, 0.6303, 0.7737], ["H", "2i", 0.0554, 0.9371, 0.8323], ["H", "2i", 0.0395, 0.3299, 0.0588], ["H", "2i", 0.0517, 0.9674, 0.3103], ["H", "2i", 0.0749, 0.2128, 0.4366], ["H", "2i", 0.0638, 0.6916, 0.3709], ["H", "2i", 0.1622, 0.9044, 0.6623], ["H", "2i", 0.1583, 0.5344, 0.3154], ["H", "2i", 0.1474, 0.6701, 0.106], ["H", "2i", 0.2268, 0.4186, 0.1159], ["H", "2i", 0.2051, 0.5577, 0.4713], ["H", "2i", 0.2224, 0.3654, 0.8008], ["H", "2i", 0.3074, 0.0991, 0.4028], ["H", "2i", 0.346, 0.2892, 0.3359], ["H", "2i", 0.3451, 0.1558, 0.6977], ["H", "2i", 0.3663, 0.7291, 0.8386], ["H", "2i", 0.3855, 0.4986, 0.6518], ["H", "2i", 0.3643, 0.8607, 0.3872], ["H", "2i", 0.4251, 0.4755, 0.8232], ["H", "2i", 0.4826, 0.2856, 0.5373], ["P", "2i", 0.3794, 0.0896, 0.9767], ["N", "2i", 0.3808, 0.1511, 0.123], ["N", "2i", 0.405, 0.7893, 0.1417]], "relaxed_in": "r²SCAN+rVV10", "starting_structure": "a measured one from the Crystallography Open Database"}, "ground_state": {"method": "r²SCAN+rVV10", "program": "dft", "energy_above_hull_meV_per_atom": 126, "magnetic_order": "none"}, "notes_on_the_results": {"notes": ["Every transition is moved up by 0.78 eV, which makes the least direct gap 3.79 eV, as in HSE06. That is also its band gap, to within 0.02 eV.", "The transition across r²SCAN+rVV10's least direct gap, at the zone-boundary point k = (0, 0.5, 0), is weak: its Kane energy 2|p|²/m is 0.64 eV, as a mean over polarisations. The first transition at that point whose mean Kane energy is 1 eV or more lies 1.45 eV higher. But absorption is strong just above that gap, so the transition across the least direct gap doesn't describe the edge.", "Some polarisation reaches 1 per μm at 3.79 eV, and at 4.68 eV all of them do, a spread of 0.89 eV. The first polarisation lies at 29° from b and the last at 29° from c, 88° apart. In between, the strongest absorption falls back to 1.1 per μm, at 4.28 eV.", "Up to 11 eV, the mean ε₂, smoothed by 0.1 eV, has 5 peaks, of which the lowest in energy and the most prominent are 1.7 at 4.0 eV, 1.3 at 5.3 eV, 1.2 at 6.0 eV and 1.2 at 7.1 eV.", "The remaining notes are on the crystal's structure and ground state.", "Its volume ends 6% smaller than in the measured structure from which it began. The calculation leaves out thermal and zero-point expansion."]}, "run_times": {"this_property": ["HSE06 single point with band energies (66 atoms, 16 k-points, bands at 4 k-points): 28 s on 32 vCPUs (AMD EPYC).", "r²SCAN+rVV10 single point with independent-particle optics (66 atoms, 40 k-points, 220 bands, k·p interpolation between the k-points): 46 s on 16 vCPUs (AMD EPYC).", "r²SCAN+rVV10 single point with independent-particle optics (66 atoms, 40 k-points, 1 k-point for the optics, 89 empty bands): 40 s on 16 vCPUs (AMD EPYC).", "Together these used 38 vCPU-minutes."]}}